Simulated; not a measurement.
{"formula": "B2AsP", "space_group": "P-4m2", "property": "point defect", "of": {"defect": "O on P's site"}, "method": {"name": "HSE06 supercell at one k-point, with the atoms held where r²SCAN left them after a search in PBEsol, and corrected for its size", "program": "VASP 6.6.1, with our DFT code for the band gap and the permittivities, and pydefect 0.10.1 for the correction"}, "notes": ["Charges from +1 to −1 were calculated, in a supercell of 68 atoms whose images lie 9.9 Å apart. There, at one mean-value k-point, away from Γ, VASP relaxed eleven defect structures with PBEsol, and then, with r²SCAN, the best at each charge that the defect held. A relaxation stops, often at its first step in the second functional, once it is predicted to gain under 4 meV more in the first or 8 meV in the second, and that gain is counted. One that runs out of steps may have up to 50 meV left. The size correction (after Kumagai and Oba) uses a static permittivity of 9.1 to 9.2 by axis.", "Only the nearest neighbours are listed, so longer bonds may be left out.", "The remaining notes are on the crystal's structure and ground state.", "The gap in r²SCAN is typically 20 to 30% too narrow, by our tests."], "values": {"host_band_gap_eV": 1.8, "stable_charges": [1, 0], "transition_levels": [{"charges": "+1/0", "above_valence_band_eV": 0.58, "below_conduction_band_eV": 1.22}]}, "structure": {"cell": {"a": 3.293, "c": 4.661}, "sites": [["B", "2g", 0, 0.5, 0.2624], ["As", "1a", 0, 0, 0], ["P", "1c", 0.5, 0.5, 0.5]], "relaxed_in": "r²SCAN", "starting_structure": "a calculated one from the Alexandria database"}, "ground_state": {"method": "r²SCAN", "program": "our DFT code", "energy_above_hull_meV_per_atom": 29, "magnetic_order": "none"}, "notes_on_the_results": {"notes": ["VASP then ran HSE06 on three of the defect's structures and on the perfect cell, with the atoms held. Those are the states that were stable in r²SCAN or might become so, and the hybrid hasn't tested any other charge. The valence-band top is the perfect cell's highest level, moved by r²SCAN's step from its k-point to the true top, and the gap of 1.8 eV is HSE06's by our DFT code.", "As the Fermi level rises through the gap, the defect's charge goes from +1 to 0. (+1/0) lies 0.58 eV above the valence-band top and 1.22 eV below the conduction-band bottom. No negative state was found to be stable in the gap (though the crossing (0/−1) lies only 0.05 eV inside the conduction band).", "Counting from the valence-band top, the study from r²SCAN's energies, in the same gap, has (+1/0) at 0.53 eV.", "At a charge of +1, it has 3 B at 1.62 to 1.70 Å, where P had 4 B at 1.98 Å (of which 1 B is now 2.84 Å away), and lies 0.4 Å off the site. At a charge of 0, with one unpaired electron and 59% of the atoms' spin on one B, it has 3 B at 1.61 to 1.69 Å, where P had 4 B at 1.98 Å (of which 1 B is now 2.78 Å away), and lies 0.5 Å off the site."], "on_the_method": {"known_error": "Twenty donors' levels were 0.13 eV from measured ones on average, but the eight deeper than 0.1 eV were 0.3 off and the worst 1.2."}}, "run_times": {"this_property": ["Our DFT code, r²SCAN single point (4 atoms, 245 k-points): 5 s on 4 vCPUs (Intel Xeon).", "Our DFT code, HSE06 single point with band energies (4 atoms, 256 k-points, bands at 3 k-points): 16 s on 16 vCPUs (Intel Xeon).", "Our DFT code, r²SCAN single point with band energies (4 atoms, 567 k-points, bands at 4 k-points): 7 s on 4 vCPUs (Intel Xeon).", "Our DFT code, r²SCAN DFPT Γ-point phonons, permittivity and Born charges with their ground state (4 atoms, 490 k-points, 1,690-point k-mesh for the density and further k-points of its own for the field's response): 53 s on 4 vCPUs (AMD EPYC).", "pydefect, finite-size charge corrections, 11 runs: 2 to 3 s each on 4 vCPUs (AMD EPYC), summing to 25 s.", "Its runs, timed or not, include those on the perfect crystal, and the semilocal search for the defect's structures."]}}